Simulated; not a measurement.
{"formula": "RbCrUO6(OH)·H2O", "space_group": "P2_1/c", "property": "spin–orbit splittings at the band edges", "method": {"name": "r²SCAN with spin–orbit coupling", "program": "dft", "known_error": "In our tests on 11 semiconductors with no atom heavier than tellurium, r²SCAN's split-off energies were typically 5% under the measured ones (in Carrier and Wei, arXiv:cond-mat/0403409), while its gaps are usually too narrow, and its spin splittings have had only one test against measurement (Sakano et al., arXiv:1205.3005)."}, "notes": ["The bands, and so the gap, were made self-consistent with spin–orbit coupling, with no atom moved.", "The crystal has an inversion, which with time reversal keeps every level twofold, so no band's spins are split.", "Coordinates of k are in the reciprocal axes of the conventional cell.", "The remaining notes are on the crystal's structure and ground state.", "Where empty 5f levels set the gap, that in r²SCAN can be far narrower than a hybrid functional's, and we haven't tested it against measurement.", "With spin–orbit coupling a gap in r²SCAN is usually too narrow, so it needn't be nearer the real one than the gap without."], "caution": "The crystal's structure or ground state is in some doubt; see the notes after the results.", "values": {"r²SCAN_gap_without_the_coupling_eV": 2.47, "r²SCAN_gap_with_the_coupling_eV": 2.2, "valence_top_at": "near k = (0.5, 0, −0.17)", "conduction_bottom_at": "near k = (0.5, 0, −0.17)", "valence_spin_splitting_meV": 0, "valence_spin_splitting_coefficient_α_eV_Å": 0, "conduction_spin_splitting_meV": 0, "conduction_spin_splitting_coefficient_α_eV_Å": 0}, "structure": {"cell": {"a": 8.23, "b": 11.599, "c": 9.224, "beta": 112.78}, "sites": [["Rb", "4e", 0.086, 0.2138, 0.4892], ["Cr", "4e", 0.298, 0.6428, 0.4788], ["U", "4e", 0.477, 0.5761, 0.1798], ["O", "4e", 0.0277, 0.6075, 0.7597], ["O", "4e", 0.1026, 0.62, 0.3519], ["O", "4e", 0.2837, 0.4916, 0.145], ["O", "4e", 0.2938, 0.7434, 0.0844], ["O", "4e", 0.3314, 0.1622, 0.2904], ["O", "4e", 0.3666, 0.5292, 0.5932], ["O", "4e", 0.4036, 0.5831, 0.9049], ["O", "4e", 0.4341, 0.6713, 0.3892], ["H", "4e", 0.0237, 0.0324, 0.7775], ["H", "4e", 0.1543, 0.5937, 0.8045], ["H", "4e", 0.4275, 0.6591, 0.8729]], "relaxed_in": "r²SCAN", "starting_structure": "a measured one from the Crystallography Open Database"}, "ground_state": {"method": "r²SCAN", "program": "dft", "energy_above_hull_meV_per_atom": 0, "magnetic_order": "none"}, "notes_on_the_results": {"notes": ["Without the coupling, neither edge is a threefold level that lies clear of the other bands, so no split-off energy is given.", "The remaining notes are on the crystal's structure and ground state.", "The ground state's band edges weren't searched for again with spin–orbit coupling, so its gap with that may be too wide."]}, "run_times": {"this_property": ["r²SCAN+SOC single point with band energies (56 atoms, 12 k-points, with a search for the band edges over many further k-points): 62 s on 16 vCPUs (AMD EPYC)."]}}